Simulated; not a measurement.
{"formula": "MgCu2In2", "space_group": "Pmmn", "property": "optical response and colour of a metal", "method": {"name": "r²SCAN", "program": "dft", "known_error": "In our tests on 21 metals, its reflectance near 633 nm missed the measured one by 4 percentage points in the median, but by 19 to 28 in copper, TiN and AuAl₂, and in an earlier test by 38 in VN."}, "notes": ["The spectrum is that of independent particles, without local fields or spin–orbit coupling. The free electrons' damping isn't calculated, but taken as 0.1 eV. The transitions between bands are smeared by 0.1 eV, and their lifetimes, which would smooth peaks and dips, are left out.", "A reflectance is a flat surface's at normal incidence, and the colour is that of its mirror reflection in daylight. They and ε are means over polarisations. The film is free-standing and has that mean ε, and the sunlight is AM1.5G. The sphere is far smaller than the wavelength, and a value for a range is a mean over photon energy. The dip is the lowest clear local minimum from 390 to 750 nm, and its place is only rough.", "r²SCAN puts the filled d bands of Cu too high, so any transitions from them begin too low, in a true metal by some tenths of an eV.", "The lowest plasmon is taken as the first energy at which ε₁ rises through zero with an ε₂ under 2, or under 5 if that zero is sharp. The strongest peak of energy loss can lie far higher. Over 8 eV ε₁ often grazes zero, so the plasmon can be many eV wide, and another zero could have counted. Its energy hasn't been tested against measurement."], "values": {"unscreened_plasma_energy_of_free_electrons_eV": 7.06, "least_unscreened_plasma_energy_over_polarisations_eV": 5.69, "polarisation_of_plasmon_and_onset": "along a", "lowest_plasmon_eV": 12.39, "interband_onset_eV": null, "reflectance_percent": {"450 nm": 68, "550 nm": 60, "633 nm": 60, "650 nm": 61}, "permittivity_at_633_nm": {"ε1": -5.4, "ε2": 21}, "dip_in_reflectance": {"wavelength_nm": 580, "reflectance_percent": 59}, "interband_ε2": {"0.5 eV": 28, "0.75 eV": 26, "1 eV": 22, "1.25 eV": 20, "1.5 eV": 18, "2 eV": 20, "3 eV": 14, "5 eV": 3.9}, "plasmonic_quality_−ε1/ε2_at_633_nm": 0.26, "colour_CIELAB": {"L*": 82, "a*": 2, "b*": -6, "C*": 6}, "sunlight_absorbed_by_an_opaque_piece_percent": 30, "daylight_through_a_10_nm_film_percent": 19, "width_of_hyperbolic_range_eV": 0.0, "absorption_of_a_small_sphere_in_water_um2_per_um3": {"400 to 700 nm": 12, "700 to 1350 nm": 4.8}, "mean_interband_ε2_from_800_to_2500_nm": 22}, "structure": {"origin_choice": 2, "cell": {"a": 4.436, "b": 4.454, "c": 9.293}, "sites": [["Mg", "2a", 0.25, 0.25, 0.1717], ["Cu", "2b", 0.25, 0.75, 0.0085], ["Cu", "2b", 0.25, 0.75, 0.3306], ["In", "2a", 0.25, 0.25, 0.5002], ["In", "2a", 0.25, 0.25, 0.8307]], "relaxed_in": "r²SCAN", "starting_structure": "a calculated one from the Alexandria database"}, "ground_state": {"method": "r²SCAN", "program": "dft", "energy_above_hull_meV_per_atom": 10, "magnetic_order": "none"}, "notes_on_the_results": {"notes": ["The free electrons' plasma energy is 7.06 eV (8.0 along a, 7.3 along b and 5.7 along c). The plasmon is given for light polarised along a, where the crystal conducts best. With the transitions between bands, the lowest plasmon lies at 12.39 eV, where that polarisation's ε₁ rises through zero and ε₂, with the free electrons' part, is 0.52.", "Up to 8 eV, the mean ε₂ of the transitions between bands has a local peak of 23 at 2.4 eV. For light polarised along a, the ε₂ of the transitions between bands is already over 1 at 0.3 eV, the lowest energy that is looked at, so no onset is given. A clear window, in which it stays under 1 just above the plasmon, is looked for only where the plasmon lies under 5 eV.", "At 633 nm, by axis, ε is −12 + 19i along a, −3.4 + 16i along b and −0.73 + 27i along c. Depending on the polarisation, it reflects 68% along a, 54% along b and 59% along c, a contrast of 13 points by the unrounded values.", "The absorption of a small sphere of it in water has no strong, clear peak between 0.5 and 5 eV, but rises to 123 μm² per μm³ by 5 eV. The sphere's plasmon needs ε₁ near −3.5 and a small ε₂.", "From 1.60 eV to 1.87 eV, ε₁ is negative for one polarisation and positive for another. But to count as hyperbolic it has to be larger in size than ε₂ in both, and no such range is 0.05 eV wide. Within that stretch it comes nearest at 1.64 eV, where ε is −7.1 + 23i along a, −14 + 18i along b and 0.35 + 25i along c.", "The remaining notes are on the crystal's structure and ground state.", "The crystal lies 10 meV per atom above another structure of this formula, one built by analogy with a form of MgPd₂In₂, in space group P-3m1."]}, "run_times": {"this_property": ["r²SCAN single point with independent-particle optics (10 atoms, 300 k-points, 75-point k-mesh for the optics, 130 bands, k·p interpolation between the k-points): 1.9 min on 4 vCPUs (AMD EPYC)."]}}